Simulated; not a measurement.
{"formula": "KP2Po", "space_group": "P2_1/m", "property": "Bader charges", "method": {"name": "r²SCAN+rVV10, with Bader's analysis of the density", "program": "our DFT code", "known_error": "In our tests on over 100 crystals, our DFT code's and VASP's mean charges of an element differed by 0.01 e in the median, and by about 0.3 e at most, in perchlorates, where our DFT code's match a calculation with all the electrons."}, "notes": ["Sites are numbered by element in the order of the structure's list, and are given only where an element's atoms differ by 0.05 e or more.", "A Bader charge is not an oxidation state: in a salt it's usually smaller, and in an alloy it also counts how the atoms share the space.", "Our own script averages the atoms' charges, and gives any maximum of the density on a bond between two like atoms of a non-metal or metalloid to those atoms.", "The values leave out spin–orbit coupling.", "The remaining notes are on the crystal's structure and ground state.", "Nearly all the compounds of Po from which the hull is built are copies of like elements' compounds, so a missing competing phase is likelier than usual.", "Without spin–orbit coupling, the gap in r²SCAN+rVV10 of a compound of Pb, Bi or Po can be far wider than the real one, as it is in PbTe and Bi₂Te₃.", "With spin–orbit coupling a gap in r²SCAN+rVV10 is usually too narrow, so it needn't be nearer the real one than the gap without."], "values": {"mean_charges_e": {"K": 0.79, "P": -0.16, "Po": -0.46}, "charges_of_unlike_sites_e": {"P1": -0.14, "P2": -0.24, "P3": -0.14}, "mean_basin_volumes_Å3": {"K": 21.9, "P": 22.9, "Po": 49.4}}, "structure": {"cell": {"a": 7.002, "b": 6.604, "c": 10.124, "beta": 90.04}, "sites": [["K", "2e", 0.0283, 0.25, 0.1095], ["K", "2e", 0.228, 0.25, 0.4806], ["P", "2e", 0.4762, 0.25, 0.7863], ["P", "2e", 0.4966, 0.25, 0.1995], ["P", "4f", 0.3886, 0.0028, 0.9215], ["Po", "2e", 0.7153, 0.25, 0.4103], ["Po", "2e", 0.846, 0.25, 0.7537]], "relaxed_in": "r²SCAN+rVV10", "starting_structure": "a guess, made by putting other elements into another crystal's structure, with its cell estimated from like compounds, by learned potentials and a fit to DFT's volumes"}, "ground_state": {"method": "r²SCAN+rVV10", "program": "our DFT code", "energy_above_hull_meV_per_atom": 2, "magnetic_order": "none"}, "run_times": {"this_property": ["Our DFT code, r²SCAN+rVV10 single point with Bader charges (16 atoms, 90 k-points): 10 s on 16 vCPUs (AMD EPYC)."]}}